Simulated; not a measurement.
{"formula": "Y2Ga3", "space_group": "Cmcm", "property": "orbital make-up of the electronic states", "method": {"name": "r²SCAN, with Löwdin's projections of the states", "program": "our DFT code", "known_error": "In our tests on 61 crystals, our DFT code and VASP agreed within 0.05 eV on a centre and 1 point on a share nine times in ten, but another choice of orbitals often changes a share by 10 to 60% of itself, and typically moves a centre by 0.1 eV, or by 0.3 for an early metal's d and 0.7 for a metal's p."}, "notes": ["Our DFT code projects the states on free atoms' orbitals, made orthogonal by Löwdin's method, and our own script averages over energy, so counts and shares are approximate.", "A shell's centre is the mean energy of the middle 80% of its filled states, over all its element's atoms, and its marks are the means around their 10% and 90% points. Its count includes its share of the bonds, so a formally empty shell has one too.", "Energies are from the Fermi level, and states are counted down to −17 eV. A shell may have gaps between its marks, so its centre is a mean and needn't be a level. Weight in a distant band can pull a mark far out, and the centre too.", "Densities of states are of both spins, and are converged to about 5%, except beside narrow peaks and in dips. Those at the Fermi level are averaged over about 0.1 eV, so beside a steep edge they take in its tail.", "The rest of the states lies in shells that aren't named, such as most elements' outer s, or in no orbital, as between the atoms. Most metals' empty p shells aren't projected on, so their neighbours' counts and shares take in part of that weight.", "The d shell of Y is wide enough to take in part of the neighbours' states, so its weight in the filled states and at the Fermi level can be too high."], "caution": "The crystal's structure or ground state is in some doubt; see the notes after the results.", "structure": {"cell": {"a": 4.208, "b": 25.459, "c": 4.127}, "sites": [["Y", "4c", 0, 0.0726, 0.25], ["Y", "4c", 0, 0.7965, 0.25], ["Ga", "4c", 0, 0.3811, 0.25], ["Ga", "4c", 0, 0.4761, 0.25], ["Ga", "4c", 0, 0.6746, 0.25]], "relaxed_in": "r²SCAN", "starting_structure": "a calculated one, made by putting other elements into a structure from the Materials Project or the Crystallography Open Database and relaxing it with the learned potential PET-OMat"}, "values": {"filled_shells": {"Y 4d": {"electrons_per_atom": 1.9, "centre_eV": -1.74, "lower_mark_eV": -6.3, "upper_mark_eV": -0.2}, "Ga 4s": {"electrons_per_atom": 1.0, "centre_eV": -6.79, "lower_mark_eV": -9.1, "upper_mark_eV": -3.1}, "Ga 4p": {"electrons_per_atom": 2.4, "centre_eV": -2.45, "lower_mark_eV": -6.8, "upper_mark_eV": -0.6}}, "states_at_the_fermi_level_per_eV_per_atom": 0.42, "mean_states_per_eV_per_atom_in_ranges_from_the_fermi_level": {"−1.5 to 0 eV": 0.69, "−0.3 to 0 eV": 0.53, "0 to 0.3 eV": 0.38, "0 to 1.5 eV": 0.38}, "shares_at_the_fermi_level_percent": {"Y 4d": 69, "Ga 4p": 26, "Ga 4s": 2, "the rest": 3}, "states_at_the_fermi_level_per_eV_per_atom_of_its_element": {"Y 4d": 0.72, "Ga 4s": 0.012, "Ga 4p": 0.18}}, "ground_state": {"method": "r²SCAN", "program": "our DFT code", "energy_above_hull_meV_per_atom": 0, "magnetic_order": "ferromagnetic", "kind_of_order_is_decided_in_this_method": false}, "notes_on_the_results": {"notes": ["Within 1.5 eV of the Fermi level the density of states, per eV and atom and averaged over about 0.1 eV, is highest (0.83) at −0.70 eV. It stays above half of that from −2.18 to +0.03 eV, which reaches beyond those 1.5 eV. Within 1.5 eV of the Fermi level it is lowest (0.20) at the upper end of that range.", "The remaining notes are on the crystal's structure and ground state.", "The magnetic order is undecided, since a rougher run with opposed spins, which are slight within the atomic spheres, ended near or below parallel spins and wasn't followed up. DFT often gives a metal weak moments that the real one lacks, so this one's may not be real."]}, "run_times": {"this_property": ["Our DFT code, r²SCAN single point with density of states (10 atoms, 9×9×9 k-mesh, 16×16×16 k-mesh for the density of states, spin-polarised): 2.2 min on 16 vCPUs (AMD EPYC)."]}}